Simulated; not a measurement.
{"formula": "PtAu2In2Bi2", "space_group": "C2/m", "property": "band gap", "method": {"name": "HSE06, without phonons or spin–orbit coupling, but for the values that name the coupling", "program": "dft", "known_error": "In our tests HSE06 closed several narrow gaps, of up to 0.3 eV, and an optical one of 0.75 eV. A zero can also be false where the real crystal has a lower symmetry."}, "values": {"band_gap_eV": 0.0, "band_gap_with_spin_orbit_eV": 0.0}, "structure": {"cell": {"a": 13.316, "b": 4.298, "c": 6.861, "beta": 120.94}, "sites": [["Pt", "2a", 0, 0, 0], ["Au", "4i", 0.2493, 0, 0.2563], ["In", "4i", 0.386, 0, 0.7235], ["Bi", "4i", 0.1109, 0, 0.7496]], "relaxed_in": "r²SCAN+rVV10", "starting_structure": "a calculated one from the Alexandria database"}, "ground_state": {"method": "r²SCAN+rVV10", "program": "dft", "energy_above_hull_meV_per_atom": 38, "band_gap_eV": 0.0, "band_gap_with_spin_orbit_eV": 0.0, "magnetic_order": "none"}, "notes_on_the_results": {"notes": ["When HSE06 is made self-consistent with spin–orbit coupling, there is still no gap.", "The remaining notes are on the crystal's structure and ground state.", "The crystal's relaxation began in space group P-1 with 7 atoms in the primitive cell, and ended within 0.03 Å of the higher symmetry of space group C2/m."]}, "run_times": {"this_property": ["HSE06 single point with band energies (7 atoms, 96 k-points, bands at 9 k-points): 40 s on 16 vCPUs (AMD EPYC).", "r²SCAN+SOC single point with band energies (7 atoms, 160 k-points, with a search for the band edges over many further k-points): 27 s on 16 vCPUs (AMD EPYC).", "HSE06+SOC single point with band energies (7 atoms, 96 k-points, bands at 4 k-points): 2.5 min on 32 vCPUs (AMD EPYC).", "r²SCAN single point (7 atoms, 72 k-points): 11 s on 4 vCPUs (AMD EPYC).", "r²SCAN single point (7 atoms, 560 k-points): 16 s on 16 vCPUs (AMD EPYC).", "r²SCAN single point with band energies (7 atoms, 288 k-points, bands at 684 k-points): 21 s on 16 vCPUs (AMD EPYC).", "Together these used 1.8 vCPU-hours."]}}